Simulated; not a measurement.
{"formula": "ScB2", "space_group": "P6/mmm", "property": "dilute substitutional solute", "of": {"solute": "Te"}, "method": {"name": "r²SCAN supercell, relaxed in a fixed cell and corrected for its strain", "program": "dft", "known_error": "In pure non-magnetic metals, plain r²SCAN missed 22 measured heats of solution by 0.13 eV on average and up to 0.5, 32 changes of volume by 0.6 Å³ and up to 3.8, with transition metals' the worst, and 18 bindings with a vacancy by 0.07 eV and up to 0.2, and all three heats at saturation were 0.3 to 0.7 eV too high; no compound was checked."}, "notes": ["One atom of Te took the place of one of B or Sc in a supercell of 81 atoms that repeats every 9.4 Å, and the atoms were relaxed in the fixed cell. Each of two unlike sites was calculated.", "Only the kinds of vacancy beside the solute were calculated, and the host's commonest may be another."], "caution": "Some of these results are doubtful; see the notes after them.", "structure": {"cell": {"a": 3.142, "c": 3.526}, "sites": [["Sc", "1a", 0, 0, 0], ["B", "2d", "1/3", "2/3", 0.5]], "relaxed_in": "r²SCAN", "starting_structure": "a measured one from the Crystallography Open Database"}, "values": {"replaces": "B", "heat_of_solution_from_its_element_eV": 3.53, "chemical_potential_of_the_replaced_atom_for_that_heat_from_its_element_eV": -1.35, "replaces_at_saturation": "Sc", "heat_of_solution_at_saturation_eV": 4.3, "change_of_volume_Å3_per_solute_atom": 19.2, "strongest_binding_with_a_neighbouring_vacancy_eV": 2.72, "that_vacancy_is_of": "B"}, "ground_state": {"method": "r²SCAN", "program": "dft", "energy_above_hull_meV_per_atom": 0, "magnetic_order": "none"}, "notes_on_the_results": {"notes": ["Its heat of solution on B is 3.53 eV, counted from trigonal Te (space group P3_121). That is for the growth of the host that favours the solute most, with a chemical potential, counted from the element at 0 K, of −1.35 eV for B, in equilibrium with elemental Sc. The heat would be 3.67 eV on Sc, in the growth that favours each. So those differences needn't be site preferences. The Te prefers the site of B to that of Sc by 2.80 eV where the host is grown poorest in B, and the site of Sc to that of B by 1.19 eV where it is poorest in Sc. At saturation the heat on Sc is 4.30 eV, with chemical potentials, counted from the elements at 0 K, of −0.63 eV for Te and −2.66 eV for Sc, in equilibrium with solid ScB₁₂ from the Materials Project and solid Sc₂Te₃ from the Materials Project. The higher the heat at saturation, the less dissolves.", "With the Te on B, relaxing moves the nearest atoms: 3 B by 0.32 Å outwards. The Te stays on the site, and as nearest neighbours has 3 B at 2.13 Å. By the cell's stress and the host's bulk modulus, each atom of Te would swell the crystal by 19.2 Å³, or 191% of a mean atom's volume. For the fixed cell's strain, 0.18 eV has been taken off its energy there. For a large misfit, larger cells changed the heats by up to 0.2 eV in our three tests, and may change them by more. This state has no moments, and no run started with one on the solute.", "On Sc the Te would change the volume by +3.6 Å³, and has 12 B at 2.64 Å and 6 Sc at 3.13 Å.", "Its binding energy with a vacancy of B at 1.81 Å is 2.72 eV, so they attract. There the Te, which is on B, moves 0.90 Å towards the empty site, which is 49% of the way. That is counted from the solute and the vacancy in cells of their own, with every cell corrected for its strain.", "A vacancy of B at 1.81 Å gains 2.72 eV beside the Te, and alone takes only 2.10 eV in the growth for which the heat of solution is given. So by these energies the Te would make its own vacancy, and dissolve more cheaply than the heat of solution says, which is for the lone atom.", "No site between the atoms was calculated. Each cell was relaxed again after the Te, or a lone vacancy's neighbour, had been pushed 0.3 Å off its place, so that no symmetry could hold it. That gained no more than 0.02 eV. A lower form may still have been missed. Zero-point motion and the entropy of vibrations are left out."]}, "run_times": {"this_property": ["Choice of a supercell: 3 s on 16 vCPUs (Intel Xeon).", "r²SCAN single point, 3 runs (3 atoms, 18×18×18 k-mesh): 8 s each on 4 vCPUs (AMD EPYC), summing to 24 s.", "r²SCAN single point, 8 runs: from 19 s (81 atoms, 3×3×3 k-mesh, spin-polarised) to 1.8 min (80 atoms, 6×6×6 k-mesh) on 16 vCPUs (AMD EPYC), summing to 7.0 min.", "r²SCAN relaxation in a fixed cell, 12 runs (3×3×3 k-mesh): from 17 s (81 atoms, 4 steps) to 91 s (81 atoms, 5 steps) on 16 vCPUs (AMD EPYC), summing to 8.0 min.", "Together these used 4.0 vCPU-hours.", "Its runs, timed or not, include those on the perfect crystal, but not any shared ones behind its elements' energies and its competing phases."]}}